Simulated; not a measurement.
{"formula": "In6MoO12", "space_group": "R-3", "property": "Seebeck coefficient against doping and temperature", "of": {"carriers": "electrons"}, "method": {"name": "Boltzmann equation at a constant relaxation time, on HSE06's bands with spin–orbit coupling, as our own script fitted them to its levels and r²SCAN's", "program": "The DFT code and BoltzTraP2 26.3.1"}, "notes": ["BoltzTraP2 interpolated the bands from 110 k-points that symmetry leaves distinct, and misses further points near the edges by about 3 meV.", "Each mass is that of one parabolic band with as many electrons and the same conductivity or Seebeck coefficient.", "The values without an axis are for grains of all orientations side by side.", "While one sign of carrier conducts, the coefficient depends on how the relaxation time changes with energy, and not on its length. The second set of values has scattering in proportion to the density of states, which in doped crystals missed measurements by more, nearly always falling short, and sometimes had the wrong sign.", "Doping only moves the Fermi level in the static crystal's bands, which is crude at 10²¹ per cm³. Phonon drag and polarons are left out, and whether the crystal can be so doped or so heated isn't calculated.", "The remaining notes are on the crystal's structure and ground state.", "The gap in r²SCAN is typically 20 to 30% too narrow, by our tests."], "caution": "Some of these results are doubtful; see the notes after them.", "values": {"net_doping_per_cm3": [1e+18, 1e+19, 1e+20, 1e+21], "seebeck_coefficient_microvolt_per_K": {"300 K": [-721, -523, -326, -139], "600 K": [-774, -576, -377, -177], "900 K": [-799, -601, -402, -202]}, "seebeck_coefficient_with_scattering_by_density_of_states_microvolt_per_K": {"300 K": [-660, -462, -268, -105], "600 K": [-754, -556, -359, -170], "900 K": [-810, -614, -417, -226]}, "seebeck_coefficient_by_axis_microvolt_per_K": {"a": {"300 K": [-723, -525, -329, -144], "600 K": [-781, -582, -384, -184], "900 K": [-807, -609, -410, -210]}, "c": {"300 K": [-718, -520, -323, -132], "600 K": [-764, -566, -367, -165], "900 K": [-787, -588, -390, -188]}}, "conductivity_over_relaxation_time_1e18_per_ohm_m_s": {"300 K": [0.0067, 0.067, 0.65, 5.5], "600 K": [0.0044, 0.044, 0.43, 3.9], "900 K": [0.0032, 0.032, 0.32, 2.9]}, "conductivity_over_relaxation_time_by_axis_1e18_per_ohm_m_s": {"a": {"300 K": [0.0057, 0.057, 0.56, 4.7], "600 K": [0.0039, 0.039, 0.38, 3.5], "900 K": [0.003, 0.029, 0.29, 2.7]}, "c": {"300 K": [0.0087, 0.086, 0.85, 7.1], "600 K": [0.0054, 0.054, 0.53, 4.7], "900 K": [0.0038, 0.037, 0.37, 3.3]}}, "fermi_level_above_the_conduction_band_bottom_eV": {"300 K": [-0.16, -0.1, -0.04, 0.03], "600 K": [-0.38, -0.26, -0.14, 0.0], "900 K": [-0.6, -0.43, -0.25, -0.06]}, "conductivity_mass_in_electron_masses": {"300 K": [4.2, 4.2, 4.3, 5.1], "600 K": [6.4, 6.5, 6.5, 7.3], "900 K": [8.8, 8.8, 8.8, 9.7]}, "seebeck_mass_in_electron_masses": {"300 K": [5.8, 5.8, 5.8, 5.5], "600 K": [4.4, 4.4, 4.3, 3.9], "900 K": [3.6, 3.6, 3.5, 3.2]}, "highest_power_factor_over_relaxation_time_1e10_W_per_m_K2_s": {"300 K": 11, "600 K": 12, "900 K": 12}, "doping_at_that_power_factor_per_cm3": {"300 K": 6e+20, "600 K": 8e+20, "900 K": 1e+21}, "seebeck_coefficient_at_that_power_factor_microvolt_per_K": {"300 K": -178, "600 K": -197, "900 K": -202}, "gap_of_these_bands_eV": 3.66}, "structure": {"cell": {"a": 9.508, "c": 8.951}, "sites": [["In", "18f", 0.0336, 0.2497, 0.6445], ["Mo", "3a", 0, 0, 0], ["O", "18f", 0.0172, 0.1768, 0.8814], ["O", "18f", 0.0195, 0.2187, 0.3946]], "relaxed_in": "r²SCAN", "starting_structure": "a calculated one from the Alexandria database"}, "ground_state": {"method": "r²SCAN", "program": "dft", "energy_above_hull_meV_per_atom": 32, "magnetic_order": "none"}, "notes_on_the_results": {"notes": ["The bands are r²SCAN's, corrected by a fit to HSE06's own levels at 36 k-points. Near the edges the fit misses a point that is left out of it by about 5 meV, on average.", "The bands have a gap of 3.66 eV, against a gap of 2.71 eV in r²SCAN with spin–orbit coupling.", "Within 0.3 eV of their bottom, the conduction bands have minima at the zone-boundary point k = (0.5, 0.5, 0) (3 valleys), at Γ (one valley, 0.07 eV higher), at Γ (one valley, 0.17 eV higher) and at Γ (one valley, 0.25 eV higher). Here k is in the reciprocal axes of the conventional cell. Valleys with a barrier of under 15 meV between them count as one.", "The highest power factor is sought among the dopings of 10¹⁷ to 10²¹ per cm³ that give the coefficient the carriers' own sign, and leave the Fermi level within 0.5 eV of the gap. At 900 K it is still rising at one of those limits."], "on_the_method": {"known_error": "In our only tests with gaps over 1 eV in r²SCAN, on three oxides and TiCoSb, whose gaps reach 2.2 eV, it fell short of all 14 measured coefficients, typically by a third."}}, "run_times": {"this_property": ["r²SCAN+SOC single point with band energies, 6 runs (19 atoms, 54 k-points): from 12 s (bands at 3 k-points) to 29 s (bands at 48 k-points) on 16 vCPUs (AMD EPYC), summing to 1.9 min.", "Gaussian-process model of a hybrid's correction to the bands, 3 runs: 1 s each on 4 vCPUs (AMD EPYC), summing to 3 s.", "HSE06+SOC single point with band energies, 4 runs (19 atoms, 3×3×3 k-mesh, light settings): from 88 s (bands at 9 k-points) to 95 s (bands at 6 k-points) on 32 vCPUs (AMD EPYC), summing to 6.0 min.", "BoltzTraP2, band interpolation and Boltzmann transport (19 atoms, 18 bands, 110 irreducible k-points): 5 s on 4 vCPUs (AMD EPYC).", "BoltzTraP2, band interpolation and search for valleys (19 atoms, 18 bands, 110 irreducible k-points): 2 s on 4 vCPUs (AMD EPYC).", "Together these used 3.7 vCPU-hours."]}}